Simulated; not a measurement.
{"formula": "ZrTiAgAu", "space_group": "P4mm", "property": "Bader charges", "method": {"name": "r²SCAN, with Bader's analysis of the density", "program": "our DFT code", "known_error": "In our tests on over 100 crystals, our DFT code's and VASP's mean charges of an element differed by 0.01 e in the median, and by about 0.3 e at most, in perchlorates, where our DFT code's match a calculation with all the electrons."}, "notes": ["A Bader charge is not an oxidation state: in a salt it's usually smaller, and in an alloy it also counts how the atoms share the space.", "Our own script averages the atoms' charges, and gives any maximum of the density on a bond between two like atoms of a non-metal or metalloid to those atoms.", "Electrons between the atoms, as in an electride, count as an atom's unless the density has a maximum there.", "The values leave out spin–orbit coupling."], "caution": "The crystal's structure or ground state is in some doubt; see the notes after the results.", "values": {"mean_charges_e": {"Zr": 1.03, "Ti": 0.78, "Ag": -0.66, "Au": -1.16}, "mean_basin_volumes_Å3": {"Zr": 17.0, "Ti": 14.3, "Ag": 19.9, "Au": 22.9}}, "structure": {"cell": {"a": 3.438, "c": 6.272}, "sites": [["Zr", "1a", 0, 0, 0], ["Ti", "1b", 0.5, 0.5, 0.2833], ["Ag", "1a", 0, 0, 0.5065], ["Au", "1b", 0.5, 0.5, 0.7555]], "relaxed_in": "r²SCAN", "starting_structure": "a calculated one from the Alexandria database"}, "ground_state": {"method": "r²SCAN", "program": "our DFT code", "energy_above_hull_meV_per_atom": 45, "magnetic_order": "antiferromagnetic"}, "notes_on_the_results": {"notes": ["The remaining notes are on the crystal's structure and ground state.", "Only some starts reach its moments, and DFT often gives such a metal moments that the real one lacks, so this one's may not be real."]}, "run_times": {"this_property": ["Our DFT code, r²SCAN single point with Bader charges (8 atoms, 576 k-points, spin-polarised): 75 s on 4 vCPUs (AMD EPYC)."]}}